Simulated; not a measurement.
{"formula": "AgBC4N4", "space_group": "P-43m", "property": "electronic permittivity and Born charges", "method": {"name": "HSE06 perturbation theory, with the ions held, on the structure from r²SCAN", "program": "dft", "known_error": "In our tests of HSE06 on 19 crystals without moments, the electronic permittivity was typically 2% from the measured one, and at worst 35% too low."}, "notes": ["The indices and the reflectance, at normal incidence, hold well below the gap and above the vibrations, and the polarisability is by Clausius and Mossotti's relation.", "Tensors have x along a and y in the plane of a and b, and a Born tensor is that of the atom at its site's listed position, with a row for each direction of the field.", "The structure's stability wasn't tested in HSE06.", "The remaining notes are on the crystal's structure and ground state.", "The gap in r²SCAN is typically 20 to 30% too narrow, by our tests."], "structure": {"cell": {"a": 5.744}, "sites": [["Ag", "1a", 0, 0, 0], ["B", "1b", 0.5, 0.5, 0.5], ["C", "4e", 0.3408, 0.3408, 0.3408], ["N", "4e", 0.2251, 0.2251, 0.2251]], "relaxed_in": "r²SCAN", "starting_structure": "a calculated one from the Materials Project"}, "values": {"electronic_permittivity": 2.31, "refractive_index": 1.52, "principal_refractive_indices": [1.521, 1.521, 1.521], "birefringence": 0.0, "reflectance_below_the_gap": 0.043, "electronic_polarisability_Å3_per_formula_unit": 13.8, "electronic_permittivity_tensor": [[2.31, 0, 0], [0, 2.31, 0], [0, 0, 2.31]], "born_charges_e": [{"site": "Ag", "mean": 0.91}, {"site": "B", "mean": 1.19}, {"site": "C", "mean": -0.18, "tensor": [[-0.18, -0.11, -0.11], [-0.11, -0.18, -0.11], [-0.11, -0.11, -0.18]]}, {"site": "N", "mean": -0.34, "tensor": [[-0.34, -0.05, -0.05], [-0.05, -0.34, -0.05], [-0.05, -0.05, -0.34]]}]}, "ground_state": {"method": "r²SCAN", "program": "dft", "energy_above_hull_meV_per_atom": 585, "magnetic_order": "none"}, "run_times": {"this_property": ["HSE06 single point (10 atoms, 3×3×3 k-mesh): 8 s on 16 vCPUs (AMD EPYC).", "HSE06 DFPT permittivity and Born charges with their ground state (10 atoms, 3×3×3 k-mesh): 39 s on 16 vCPUs (AMD EPYC).", "Together these used 13 vCPU-minutes."]}}